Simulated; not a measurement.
{"formula": "Sr3Ag2As4", "space_group": "C2/m", "property": "orbital make-up of the electronic states", "method": {"name": "r²SCAN+rVV10, with Löwdin's projections of the states", "program": "our DFT code", "known_error": "In our tests on 61 crystals, our DFT code and VASP agreed within 0.05 eV on a centre and 1 point on a share nine times in ten, but another choice of orbitals often changes a share by 10 to 60% of itself, and typically moves a centre by 0.1 eV, or by 0.3 for an early metal's d and 0.7 for a metal's p."}, "notes": ["Our DFT code projects the states on free atoms' orbitals, made orthogonal by Löwdin's method, and our own script averages over energy, so counts and shares are approximate.", "A shell's centre is the mean energy of the middle 80% of its filled states, over all its element's atoms, and its marks are the means around their 10% and 90% points. Its count includes its share of the bonds, so a formally empty shell has one too.", "Energies are from the Fermi level, and states are counted down to −12 eV, or −17 for As 4s and As 4p. A shell may have gaps between its marks, so its centre is a mean and needn't be a level. Weight in a distant band can pull a mark far out, and the centre too.", "Densities of states are of both spins, and are converged to about 5%, except beside narrow peaks and in dips. Those at the Fermi level are averaged over about 0.1 eV, so beside a steep edge they take in its tail.", "The rest of the states lies in shells that aren't named, such as most elements' outer s, or in no orbital, as between the atoms. Most metals' empty p shells aren't projected on, so their neighbours' counts and shares take in part of that weight.", "The empty d shell of Sr is projected on for the shares, and not for the counts.", "The d shell of Sr is wide enough to take in part of the neighbours' states, so its weight at the Fermi level can be too high."], "values": {"filled_shells": {"Ag 4d": {"electrons_per_atom": 9.8, "centre_eV": -5.31, "lower_mark_eV": -5.9, "upper_mark_eV": -4.1}, "As 4s": {"electrons_per_atom": 1.8, "centre_eV": -10.79, "lower_mark_eV": -12.9, "upper_mark_eV": -6.0}, "As 4p": {"electrons_per_atom": 4.2, "centre_eV": -2.71, "lower_mark_eV": -5.8, "upper_mark_eV": -0.8}}, "states_at_the_fermi_level_per_eV_per_atom": 0.11, "mean_states_per_eV_per_atom_in_ranges_from_the_fermi_level": {"−1.5 to 0 eV": 0.47, "−0.3 to 0 eV": 0.2, "0 to 0.3 eV": 0.14, "0 to 1.5 eV": 0.19}, "shares_at_the_fermi_level_percent": {"As 4p": 66, "Sr 4d": 14, "As 4s": 8, "Ag 4d": 4, "the rest": 8}, "states_at_the_fermi_level_per_eV_per_atom_of_its_element": {"Sr 4d": 0.047, "Ag 4d": 0.02, "As 4s": 0.02, "As 4p": 0.16}}, "structure": {"cell": {"a": 11.601, "b": 4.502, "c": 8.894, "beta": 104.32}, "sites": [["Sr", "2a", 0, 0, 0], ["Sr", "4i", 0.3531, 0, 0.3372], ["Ag", "4i", 0.3678, 0, 0.7229], ["As", "4i", 0.0752, 0, 0.3747], ["As", "4i", 0.2886, 0, 0.9659]], "relaxed_in": "r²SCAN+rVV10", "starting_structure": "a calculated one from the Alexandria database"}, "ground_state": {"method": "r²SCAN+rVV10", "program": "our DFT code", "energy_above_hull_meV_per_atom": 79, "magnetic_order": "none"}, "notes_on_the_results": {"notes": ["Within 1.5 eV of the Fermi level the density of states, per eV and atom and averaged over about 0.1 eV, is highest (0.87) at −1.15 eV. It stays above half of that from −1.68 to −0.88 eV, which reaches beyond those 1.5 eV. Within 1.5 eV of the Fermi level it is lowest (0.075) at +0.05 eV."]}, "run_times": {"this_property": ["Our DFT code, r²SCAN+rVV10 single point with density of states, 2 runs (9 atoms, 324 k-points, 2,048-point k-mesh for the density of states): 69 to 70 s each on 16 vCPUs (AMD EPYC).", "Of these, the runs added for the analysis of the shells (methods run: r²SCAN+rVV10) used 19 vCPU-minutes.", "Of these, the runs added for the analysis of the Fermi level (methods run: r²SCAN+rVV10) used 18 vCPU-minutes.", "A calculation may also rest on runs that weren't added for it."]}}